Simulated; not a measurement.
{"formula": "BaLaAgTe3", "space_group": "Cmcm", "property": "infrared spectrum", "method": {"name": "r²SCAN+rVV10, from the harmonic vibrations at Γ and the Born charges, with the response to a field in r²SCAN", "program": "dft", "known_error": "In our tests of r²SCAN on 200 measured infrared and Raman lines of 41 crystals, half of the frequencies were within 1.6% and nine in ten within 7%, soft ones worst, but no intensity was compared with a measurement."}, "notes": ["By symmetry, the optical modes are 5Ag + 4B1g + B2g + 5B3g, seen in Raman spectra alone; 6B1u + 6B2u + 4B3u, seen in infrared spectra alone; and 2Au, seen in neither.", "The lines are at their harmonic, transverse frequencies. Stability away from Γ wasn't calculated. Only some are described one by one, mostly the strongest. Intensities are areas, averaged over directions and for a mole of the formula as it's written. A relative one has the largest as 100. Brackets give the direction of the field that is absorbed. Only the main shares of the kinetic energy are given. A line with no motion named may still stretch bonds.", "The values leave out spin–orbit coupling.", "The remaining notes are on the crystal's structure and ground state.", "r²SCAN+rVV10 puts Cu's and Ag's filled d levels too high, so such a compound's gap is typically 0.6 to 1.1 eV too narrow, and can close.", "With spin–orbit coupling a gap in r²SCAN+rVV10 is usually too narrow, so it needn't be nearer the real one than the gap without."], "structure": {"cell": {"a": 4.611, "b": 15.068, "c": 11.797}, "sites": [["Ag", "4c", 0, 0.4708, 0.25], ["Ba", "4c", 0, 0.7529, 0.25], ["La", "4a", 0, 0, 0], ["Te", "4c", 0, 0.0815, 0.25], ["Te", "8f", 0, 0.357, 0.0612]], "relaxed_in": "r²SCAN+rVV10", "starting_structure": "a calculated one from the Alexandria database"}, "values": {"infrared_active_lines": 16, "strongest_line_cm-1": 109, "its_intensity_km_per_mol": 287, "total_intensity_km_per_mol": 962, "highest_polar_longitudinal_frequency_cm-1": 163, "lines": [{"frequency_cm-1": 30, "symmetry": "B1u (∥ c)", "relative_intensity": 2, "raman_active": false, "kinetic_energy": "Te 44%, La 27%, Ba 27%"}, {"frequency_cm-1": 77, "symmetry": "B1u (∥ c)", "relative_intensity": 18, "raman_active": false, "kinetic_energy": "Ba 55%, Te 28%"}, {"frequency_cm-1": 84, "symmetry": "B2u (∥ b)", "relative_intensity": 28, "raman_active": false, "kinetic_energy": "Ba 57%, Te 36%"}, {"frequency_cm-1": 109, "symmetry": "B3u (∥ a)", "relative_intensity": 100, "raman_active": false, "kinetic_energy": "Te 47%, La 46%"}, {"frequency_cm-1": 112, "symmetry": "B1u (∥ c)", "relative_intensity": 53, "raman_active": false, "kinetic_energy": "Te 42%, Ag 31%, La 27%", "motion": "stretches Ag–Te"}, {"frequency_cm-1": 119, "symmetry": "B3u (∥ a)", "relative_intensity": 26, "raman_active": false, "kinetic_energy": "Te 68%, Ag 26%", "motion": "stretches Ag–Te"}, {"frequency_cm-1": 135, "symmetry": "B1u (∥ c)", "relative_intensity": 13, "raman_active": false, "kinetic_energy": "Te 42%, La 41%, Ag 16%"}, {"frequency_cm-1": 137, "symmetry": "B1u (∥ c)", "relative_intensity": 34, "raman_active": false, "kinetic_energy": "La 51%, Te 49%"}, {"frequency_cm-1": 141, "symmetry": "B2u (∥ b)", "relative_intensity": 35, "raman_active": false, "kinetic_energy": "La 59%, Te 32%"}, {"frequency_cm-1": 144, "symmetry": "B2u (∥ b)", "relative_intensity": 2, "raman_active": false, "kinetic_energy": "La 56%, Te 32%"}], "all_absorbing_lines_cm-1": [30, 51, 60, 62, 77, 78, 84, 103, 109, 112, 116, 119, 135, 137, 141, 144], "their_relative_intensities": [2, 0, 2, 4, 18, 0, 28, 7, 100, 53, 11, 26, 13, 34, 35, 2]}, "ground_state": {"method": "r²SCAN+rVV10", "program": "dft", "energy_above_hull_meV_per_atom": 0, "magnetic_order": "none"}, "notes_on_the_results": {"notes": ["The Born charges, as means over directions and each element's atoms, are 0.64 for Ag, 2.96 for Ba, 3.83 for La and −2.48 for Te."]}, "run_times": {"this_property": ["r²SCAN+rVV10 finite-difference Γ-point phonons with their ground state (12 atoms, 48 k-points): 6.8 min on 16 vCPUs (AMD EPYC).", "r²SCAN DFPT permittivity and Born charges with their ground state (12 atoms, 48 k-points, 320-point k-mesh for the field's response in a reduced basis): 8.6 min on 16 vCPUs (Intel Xeon).", "Together these used 4.1 vCPU-hours."]}}